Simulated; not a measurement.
{"film": "amorphous In–Ga–Zn oxide (In:Ga:Zn = 1:3:2)", "defect": "one added H", "method": "Plane-wave PAW DFT in VASP 6.6.1, with the potentials In_d, Ga_d_GW, Zn, O and H, at 450 eV, in a periodic amorphous cell of about 72 metal atoms, made self-consistent at the one k-point (¼, ¼, ¼). Each run begins with a rough one in PBEsol, which in a charged cell gives a BRMIX warning, as it starts from neutral atoms. Every run is a single point at a structure that r²SCAN relaxed in our DFT code, in a cell that a learned potential had quenched. A defect's structure is a minimum from a search about one site. It needn't be the lowest there, nor its charge the stable one. The cell has one defect for about 100 O, and a uniform background cancels any charge. Its O are matched to the perfect film's by the least movement, which also names any vacant site, and a distance from the defect is from the nearest of that site and its H. r²SCAN and LAK are meta-GGAs, and HSE06 is a screened hybrid. A shift is a core electron's binding energy, as XPS sees it, less its element's mean in the perfect cell. An initial-state shift has no hole, and is that of the depth of r²SCAN's 1s level, for the metals too. A shift with the hole comes from the cost in total energy of taking an electron from one atom's O 1s, In 3d, Ga 2p or Zn 2p shell and out of the cell, while the valence electrons relax, without spin, and the atoms and the other core electrons are held. That cost less the 1s level's depth is set against its mean over eight O, or two atoms of that metal, drawn at random from the perfect cell, and the difference is added to the initial-state shift. A defect's cell is aligned with the perfect one on the levels of the half of the atoms that lie furthest from the defect. The atoms described are any hydroxyl's O, the nearest metal to any H on metal and, where electrons are trapped, the nearby metal or pair of metals whose spheres gain most s electrons in r²SCAN. Beside an H, those must also match the metals that hold the electrons in our DFT code. If that leaves no O or no metal, the most changed one is added, which is that within 4 Å whose 1s level the defect moves most, up or down. In, Ga and Zn count as bonded to O within 2.65, 2.35 and 2.5 Å, and to H within 2.45, 2.2 and 2.25, and H to O within 1.3.", "film's_making": "The film is modelled by 8 cubic, periodic and stoichiometric cells of 168 atoms, with no surface and no hydrogen of their own. A learned potential cooled each from a melt, at 10 K/ps from 1,900 to 700 K, at no pressure. r²SCAN relaxed the cells to zero pressure, though a cube keeps a shear stress of about 1 GPa, and aged them: it put a vacancy (neutral, and +2) or a proton at each O, or a hydride beside each metal atom, relaxed, undid that and relaxed again, and kept any form that was over 0.04 eV lower with no O–O or metal–metal bond. A wider search can still find lower ones. A sputtered or ALD film isn't made so, and its structure may differ.", "known_errors": "An initial-state shift can have the wrong sign beside a defect: in our first 450 or so defects, r²SCAN's hole added 0.4 to 1.0 eV at a hydroxyl, and took 0.3 to 1.0 eV from a metal with trapped electrons, 0.2 ± 0.1 from a hydride's metal and 0.1 ± 0.2 from an O beside a vacancy. Beside a charged defect that was alone, with no free carriers, the shifts would be roughly 0.2 eV higher for each positive charge and lower for each negative one, which can be 100% of them, and that isn't added. The few drawn atoms leave the zero of the shifts with a hole unsure by about 0.04 eV, or 8% of a shift of 0.5 eV. In five defects' cells, a cutoff of 600 eV or four k-points moved r²SCAN's shifts by at most 0.01 eV, or 2% of their mean size. Between gases, such shifts were within about 5% of those of PySCF with all electrons, though each metal had only two or three gases. No larger cell was tried, and no second code has repeated a film.", "lab_check": "Against hydroxyls' measured O 1s shifts in eight crystalline hydroxides and oxyhydroxides, r²SCAN's were 14% (0.16 eV) off on average, mostly too small, which passes our bar of 25%. LAK's and HSE06's were 12% off. In amorphous InGaZnO₄, ZnGa₂O₄ and ZnAl₂O₄, seven separations of O 1s from a metal's line, less the same in that metal's own oxide, were 92% (0.23 eV) off in r²SCAN, which misses that bar, though the sources themselves scatter by 0.1 to 0.3 eV. The shifts of metal–metal bonds in GaSe and InSe had the right sign and were 33% too small, but are too few for a test. No shift at a vacancy or a hydride was checked.", "series": "XPS shifts: added H atoms in amorphous In–Ga–Zn oxide (In:Ga:Zn = 1:3:2)", "cell": {"name": "cell 2, site 112", "atoms_with_no_defect": "In12 Ga36 Zn24 O96", "side_Å": 12.81, "film's_density_g/cm³": 5.48}, "charge": "+1", "hydrogen_is": "a hydroxyl", "atoms_within_4_Å_of_the_defect_or_described_below,_by_their_numbers_in_this_cell,_xyz_in_Å": "H 168: 0.00 0.00 0.00; O 105: 0.06 0.76 0.60; O 136: 1.09 -0.57 -1.81; Ga 45: -0.05 2.30 -0.44; O 142: 0.45 -2.23 0.62; O 109: -1.78 -1.23 -1.43; Zn 68: 2.36 0.73 -1.01; In 8: -0.85 0.46 2.51; O 144: 2.74 0.09 0.74; Ga 22: 2.13 -1.62 1.11; In 11: 0.16 -2.44 -1.59; O 147: -1.65 2.18 -1.27; O 104: 1.36 2.24 -1.62; O 160: -2.63 0.02 1.66; Zn 61: -2.63 0.61 -1.62; In 1: -3.04 -1.58 0.32; Ga 42: -0.60 -2.98 1.96; Ga 20: 0.70 -0.20 -3.57; O 98: -0.85 -1.61 3.20; Zn 70: 2.53 0.87 2.56; O 139: 0.94 0.47 3.70; O 112: 0.39 3.80 0.58; O 95: -0.68 2.44 3.09", "about_this_form": ["A wider search in r²SCAN has since found a lower form at this site and charge."], "atoms": [{"line": "O 1s of atom 105", "is": "a hydroxyl's O", "neighbours_(and_how_many_O_each_metal_has)": "Ga at 1.86 Å (4 O), In at 2.13 Å (5 O); H at 0.973 Å", "from_the_defect_Å": 0.97, "in_the_perfect_film": "Ga at 1.85 Å (4 O), Zn at 2.10 Å (4 O), In at 2.11 Å (5 O)", "moved_from_there_Å": 0.87, "initial-state_shift_in_r²SCAN_eV": 1.15, "of_which_the_change_from_the_perfect_film_eV": 1.02, "shift_with_the_hole_eV": {"r²SCAN": 1.92, "LAK": 2.09, "HSE06": 1.97}}, {"line": "Ga 2p of atom 45", "is": "the most changed metal within 4 Å", "neighbours": "O at 1.80, 1.84, 1.86 and 1.87 Å; nearest metal Zn at 2.92 Å", "from_the_defect_Å": 2.35, "in_the_perfect_film": "O at 1.83, 1.85, 1.85 and 1.88 Å; nearest metal Zn at 2.80 Å", "moved_from_there_Å": 0.35, "initial-state_shift_in_r²SCAN_eV": 0.31, "of_which_the_change_from_the_perfect_film_eV": 0.25, "shift_with_the_hole_eV": {"r²SCAN": 0.4, "LAK": 0.4, "HSE06": 0.41}}], "other_atoms_within_4_Å": {"columns": "the atom (and its neighbours), its distance from the defect in Å, its initial-state shift in r²SCAN, and the change in that from the perfect film, in eV", "rows": ["O 136 (InGaZn) 2.19 -0.09 0.17", "O 142 (InGa2) 2.35 0.58 0.10", "O 109 (In3Zn) 2.60 -0.04 0.07", "Zn 68 (4 O) 2.66 0.15 0.21", "In 8 (5 O) 2.68 0.29 0.17", "O 144 (GaZn2, was InGaZn) 2.84 0.03 0.16", "Ga 22 (4 O) 2.89 0.03 0.01", "In 11 (6 O, was 5 O) 2.92 0.41 0.11", "O 147 (GaZn2) 3.02 -0.02 -0.03", "O 104 (Ga2Zn) 3.08 0.10 0.15", "O 160 (In2Ga) 3.11 -0.19 -0.05", "Zn 61 (4 O) 3.15 0.15 0.02", "In 1 (6 O) 3.44 -0.08 -0.02", "Ga 42 (4 O) 3.62 0.29 -0.01", "Ga 20 (4 O) 3.64 -0.13 0.07", "O 98 (InGa2Zn) 3.68 0.69 0.03", "Zn 70 (4 O) 3.70 0.52 -0.02", "O 139 (InGaZn2) 3.84 0.21 0.29", "O 112 (Ga3) 3.86 0.76 0.25", "O 95 (InGaZn) 3.99 -0.03 0.25"]}, "initial-state_shifts_in_r²SCAN_of_the_cell's_95_O_other_than_a_hydroxyl's": {"mean_change_from_the_perfect_film_of_the_11_within_4_Å_eV": 0.13, "greatest_eV": {"here": 1.17, "at_the_same_sites_in_the_perfect_film": 1.16}, "number_over_+0.8_eV": {"here": 3, "at_the_same_sites_in_the_perfect_film": 2}}, "rough_addition_to_the_shifts_beside_the_defect_if_it_were_alone,_with_no_background_or_free_carriers,_as_a_point_charge_in_the_film's_calculated_static_permittivity_eV": 0.23, "mean_seconds_for_one_hole_on_16_vCPUs,_with_the_last_two_starting_from_r²SCAN's_orbitals": {"the start in PBEsol": 311, "r²SCAN": 414, "LAK": 396, "HSE06": 2802}, "run_times": ["r²SCAN ground state, with core levels and field gradients, in VASP, 2 runs (168 to 169 atoms): 435 to 660 s each on 16 vCPUs (AMD EPYC).", "single points with a core hole in r²SCAN, then LAK, then HSE06, in VASP, 2 runs (169 atoms): 3,811 to 4,039 s each on 16 vCPUs (AMD EPYC).", "LAK ground state, with core levels and field gradients, in VASP (169 atoms): 916 s on 16 vCPUs (AMD EPYC).", "HSE06 ground state, with core levels and field gradients, in VASP (169 atoms): 2,631 s on 16 vCPUs (AMD EPYC)."]}